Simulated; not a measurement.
{"formula": "MoSeS", "space_group": "P-6m2", "property": "relaxed structure and formation energy", "method": {"name": "r²SCAN+rVV10", "program": "dft", "known_error": "On layered crystals in our tests, it missed measured formation enthalpies by 0.08 eV per atom and volumes by 1.9% on average. Its competing phases and elements may have used any of our builds. Put on one zero, their energies agreed within 0.13 meV per atom in nine of ten, but about one magnetic run in fifty ended in another state."}, "notes": ["A learned potential took the relaxation's first steps, and DFT finished it. No distortion of lower symmetry was looked for, except any that an order of spins or orbitals brings, so the crystal may be unstable against one.", "The hull is built from a list of measured and predicted phases of these elements, in the same method. Most of those were relaxed by a learned potential and then loosely by DFT, which in a few left the potential's cell as it was.", "In our tests the cohesive energies of 22 transition metals missed by 0.4 eV per atom on average, and a compound carries its elements' errors in proportion.", "A label such as Mo1 counts that element's sites, in the structure's order.", "The formation energy is relative to bcc Mo, trigonal Se and orthorhombic S₈."], "caution": "Some of these results are doubtful; see the notes after them.", "structure": {"cell": {"a": 3.237, "c": 12.767}, "sites": [["Mo", "1a", 0, 0, 0], ["Mo", "1d", "1/3", "2/3", 0.5], ["Se", "2g", 0, 0, 0.3683], ["S", "2h", "1/3", "2/3", 0.1203]], "relaxed_in": "r²SCAN+rVV10", "before_relaxation": {"source": "a calculated one from the Materials Project", "space_group": "Amm2", "cell": {"a": 19.399, "b": 3.249, "c": 5.628}, "sites": [["Mo", "2a", 0, 0, 0], ["Mo", "2b", 0.5, 0, 0.223], ["Se", "4c", 0.0866, 0, 0.3333], ["S", "4c", 0.4211, 0, 0.8897]]}}, "values": {"formation_energy_eV_per_atom": -0.861, "energy_above_hull_meV_per_atom": 13, "cohesive_energy_eV_per_atom": 4.79, "band_gap_eV": 0.65, "gap_is_direct": false, "least_direct_gap_eV": 0.85, "density_g_per_cm3": 5.93, "volume_Å3_per_atom": 19.31, "magnetic_order": "none", "dimensions_of_bonding": 2, "is_polar": false, "nearest_neighbours_Å": {"Mo–S": 2.42, "Mo–Se": 2.51}, "neighbours": {"Mo1": "6 S at 2.42 Å and 6 Mo at 3.24 Å [MoS₆ trigonal prism]", "Mo2": "6 Se at 2.51 Å and 6 Mo at 3.24 Å [MoSe₆ trigonal prism]", "Se": "3 Mo at 2.51 Å", "S": "3 Mo at 2.42 Å"}, "lowest_mixture_of_other_formulas": [{"formula": "Mo3Se4S2", "space_group": "Cmcm", "share_of_atoms": 0.75, "formation_energy_eV_per_atom": -0.834, "structure_is_from": "our own calculations"}, {"formula": "MoS2", "space_group": "P6_3/mmc", "share_of_atoms": 0.25, "formation_energy_eV_per_atom": -0.991, "structure_is_from": "the Materials Project"}], "energy_above_that_mixture_meV_per_atom": 13}, "measured": ["Measured on MoSSe (P3m1): optical gap 1.68 eV (film, 1 layer, photoluminescence).", "Measured on MoSeS (P3m1): optical gap 1.78 eV (film, 1 layer, 0 K, photoluminescence of the neutral exciton)."], "notes_on_the_results": {"notes": ["With a gap as narrow as this crystal's, r²SCAN+rVV10 can put the wrong valley lowest, as it does in Ge.", "The crystal's relaxation moved far from the starting structure.", "The crystal's relaxation began in space group Amm2 with 6 atoms in the primitive cell, and ended within 0.03 Å of the higher symmetry of space group P-6m2.", "Through its 6 S, Mo1 shares edges with 6 Mo. Through its 6 Se, Mo2 shares edges with 6 Mo.", "The strongest bonds, judged by their lengths, form layers, and the shortest contact between those is Se–S at 3.68 Å.", "Another structure of this formula, one from the Materials Project in space group P-3m1, lies 3 meV per atom above the crystal, which counts as a tie, and has nearly the same volume.", "No moments survive from a start with parallel spins.", "The band gap is indirect, from Γ to K. The least direct gap lies at K.", "At its size, the gap in r²SCAN+rVV10 is typically 20 to 40% too narrow, by our tests, and can be under half the real one."]}, "run_times": {"relaxation_and_ground_state": ["The learned potential PET-MAD, first guess at the structure, which DFT may not use (6 atoms): 12 s on 4 vCPUs (Intel Xeon).", "r²SCAN+rVV10 single point, 2 runs (6 atoms): 9 s (384 k-points) and 15 s (48 k-points, spin-polarised) on 4 vCPUs (AMD EPYC).", "r²SCAN+rVV10 relaxation, 2 runs (6 atoms): 18 s (225 k-points, 4 steps) and 27 s (128 k-points, 12 steps) on 4 vCPUs.", "r²SCAN+rVV10 relaxation (6 atoms, 432 k-points, 4 steps): 10 s on 16 vCPUs (AMD EPYC).", "r²SCAN+rVV10 single point with band energies (6 atoms, 200 k-points, bands at 231 k-points): 11 s on 16 vCPUs (AMD EPYC).", "r²SCAN+rVV10 single point with band energies (6 atoms, 200 k-points, bands at 12 k-points): 11 s on 4 vCPUs (Intel Xeon).", "Together these used 12 vCPU-minutes."]}}